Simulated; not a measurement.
{"formula": "Rb3Tl3CrBr8", "space_group": "C2/m", "property": "electric field gradients and quadrupole couplings", "method": {"name": "r²SCAN+U+rVV10 (U = 1 eV on Cr)", "program": "dft", "known_error": "In our tests on 74 crystals, none a known magnet or with a U, 83 quadrupole couplings lay typically 10% from the measured ones, but small ones can be far off, and in four salts with nearly degenerate d orbitals Fe's Mössbauer splittings were mostly 1.6 to 3 times too large."}, "notes": ["The gradients are for atoms at rest. Vzz is the tensor's principal value of largest size. A coupling is the size of eQVzz/h, for the isotope's tabulated quadrupole moment Q (Stone, IAEA, INDC(NDS)-0833, 2021). A site's number counts its element's sites in the structure's order.", "Spin–orbit coupling is left out, which can move the gradients at and beside Tl. In our tests it moved some heavy elements' by next to nothing, and Bi's in Bi₂Se₃ by over half.", "We haven't compared a gradient at Tl1 and Tl2 with measurement, so the known error doesn't cover it.", "The gradients are those of the magnetic state, whose order, uneven filling of the orbitals or slight distortion can give a site a gradient or an asymmetry that the structure's symmetry forbids. Where it makes a site's atoms differ, the largest is given. An NQR line leaves out the hyperfine field of that order, which would split it.", "The remaining notes are on the crystal's structure and ground state.", "In our tests on five chlorides and bromides, the gap in r²SCAN with a U was up to 1.5 eV too narrow.", "r²SCAN+U+rVV10 can choose the wrong magnetic order, or give one to a crystal that really has none.", "With a U, an order of the d orbitals can distort a crystal far more than it really does."], "caution": "Some of these results are doubtful; see the notes after them.", "structure": {"cell": {"a": 15.996, "b": 9.461, "c": 9.274, "beta": 123.96}, "sites": [["Rb", "2a", 0, 0, 0], ["Rb", "4f", 0.25, 0.25, 0.5], ["Tl", "2d", 0, 0.5, 0.5], ["Tl", "4e", 0.25, 0.25, 0], ["Cr", "2b", 0, 0.5, 0], ["Br", "4i", 0.2528, 0, 0.2489], ["Br", "4i", 0.2701, 0, 0.7764], ["Br", "8j", 0.0018, 0.3058, 0.8034]], "relaxed_in": "r²SCAN+U+rVV10 (U = 1 eV on Cr)", "starting_structure": "a calculated one from the Alexandria database"}, "values": {"sites": {"Rb1": {"Vzz_1e21_V_per_m2": 3.99, "asymmetry": 0.37, "isotope": "87Rb", "quadrupole_coupling_size_MHz": 12.9, "highest_NQR_line_MHz": 6.59}, "Rb2": {"Vzz_1e21_V_per_m2": 3.14, "asymmetry": 0.69, "isotope": "87Rb", "quadrupole_coupling_size_MHz": 10.1, "highest_NQR_line_MHz": 5.45}, "Tl1": {"Vzz_1e21_V_per_m2": 9.4, "asymmetry": 0.27}, "Tl2": {"Vzz_1e21_V_per_m2": 7.23, "asymmetry": 0.95}, "Cr": {"Vzz_1e21_V_per_m2": -7.32, "asymmetry": 0.01, "isotope": "53Cr", "quadrupole_coupling_size_MHz": 26.5, "highest_NQR_line_MHz": 13.3}, "Br1": {"Vzz_1e21_V_per_m2": 1.29, "asymmetry": 0.71, "Vzz_axis": "along its bonds to Rb and Tl", "isotope": "79Br", "quadrupole_coupling_size_MHz": 9.63, "highest_NQR_line_MHz": 5.2}, "Br2": {"Vzz_1e21_V_per_m2": 2.03, "asymmetry": 0.46, "Vzz_axis": "at 16° to its shortest bond (to Cr)", "isotope": "79Br", "quadrupole_coupling_size_MHz": 15.2, "highest_NQR_line_MHz": 7.84}, "Br3": {"Vzz_1e21_V_per_m2": 13.7, "asymmetry": 0.06, "Vzz_axis": "towards a neighbouring Cr", "isotope": "79Br", "quadrupole_coupling_size_MHz": 102, "highest_NQR_line_MHz": 51.1}}}, "ground_state": {"method": "r²SCAN+U+rVV10", "program": "dft", "energy_above_hull_meV_per_atom": 59, "magnetic_order": "ferromagnetic", "kind_of_order_is_decided_in_this_method": false}, "notes_on_the_results": {"notes": ["By Löwdin's projections, Br1's p orbital along the axis of Vzz holds 1.85 electrons, and the two across it 1.86 each on average; Br2's p orbital along the axis of Vzz holds 1.89 electrons, and the two across it 1.86 each on average; Br3's p orbital along the axis of Vzz holds 1.78 electrons, and the two across it 1.88 each on average. These counts move charge from anions to cations, so they compare only between sites with like neighbours, and to about 0.03 electron. In our tests an imbalance of under 0.2 electron followed the gradient poorly.", "Where the asymmetry is near 1, Vzz's sign and axis say little.", "The remaining notes are on the crystal's structure and ground state.", "The crystal's relaxation began in space group R-3m with 15 atoms in the primitive cell, and didn't keep that symmetry.", "The magnetic order is undecided, since the lowest states are too close to rank with confidence. The spins lie 9.3 Å or more apart and hardly couple, so they would be paramagnetic at all but the lowest temperatures.", "The gap depends on the order: in r²SCAN+U+rVV10 and on the same k-points, another state, with opposed spins and no net moment, has a gap that is 0.08 eV wider.", "The electrons with a U may settle in several states, and this is the lowest that a search found in this cell."]}, "run_times": {"this_property": ["r²SCAN+U+rVV10 single point with electric field gradients (15 atoms, 4×4×4 k-mesh, spin-polarised): 49 s on 16 vCPUs (Intel Xeon).", "r²SCAN+U+rVV10 single point (15 atoms, 4×4×4 k-mesh, spin-polarised): 55 s on 16 vCPUs (Intel Xeon).", "Together these used 28 vCPU-minutes."]}}